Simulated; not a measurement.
{"material": "amorphous Ta₅₁La₃₄Nb₁₅ oxide", "family": "optical oxide films and glasses", "design": {"base": "Ta", "second": "La", "second_percent": 34, "third": "Nb", "third_percent": 15, "fourth": null, "fourth_percent": 0}, "nominal_atomic_percent": {"La": 10.76, "Nb": 4.75, "O": 68.35, "Ta": 16.14}, "method": "One cell of this glass, which learned potentials quenched from the melt and DFT then relaxed. One cell's values scatter about the glass's. Springs kept the hot anions from pairing. So fast a quench leaves more disorder than a real glass has, and the composition may really crystallise or unmix. VASP then calculated the cells in r²SCAN+rVV10 at one k-point, without spin. A cell counts as relaxed if no force is over 0.15 eV/Å. A learned potential proposes how the ions follow a strain or a field, and directions in which it slides are pinned. That can leave one cell's modulus a fifth too high. The moduli are Voigt's averages, an upper bound. Neighbours are counted within 1.32 times the cation's usual distance to its three nearest anions, and their means are over the cations. The mean bond length averages each kind of bond's median. The formation energy is from the elements' crystals and molecules, whose runs had their own cutoff and k-meshes, with no correction. The electrons' responses are plain r²SCAN's. The spectrum is of independent electrons on a finer mesh, with the empty bands raised by HSE06's shift. Tauc's line is fitted where α is 30,000 to 200,000 per cm, and no gap is given where it ends well below the cells' lowest transitions. The index is at 633 nm, from ε∞ in a finite field, with that spectrum's dispersion.", "check_against_measurements": {"summary": "Against measurements on dense films and bulk glasses of oxides and oxynitrides, this method's mean error, and its root-mean-square error in a change, were: density 1% low and 5% (45 cases); Young's modulus 18% low and 21% (29 cases); index 1% high and 3% (34 cases); dielectric constant κ 3% low and 37% (76 cases); Tauc gap 13% low and 23% (31 cases, and 1 with no value). Over amorphous materials of all sorts, they were 1% high and 2% for 50 bond lengths, and 1% high and 13% for 53 coordination numbers. No formation energy or thermal conductivity was compared.", "properties": {"density": {"bar": "met", "least_change_taken_as_resolved": "12%"}, "Young's modulus": {"bar": "missed, with an error in a change of 21% (23% among films), against a bar of 11% and 64% for predicting no change", "least_change_taken_as_resolved": "26%"}, "refractive index": {"bar": "missed, with an error in a change of 4.1% among films, against a bar of 3.5% and 19% for predicting no change", "least_change_taken_as_resolved": "7%"}, "dielectric constant κ": {"bar": "missed, with an error in a change of 37% (45% among films), against a bar of 15% and 90% for predicting no change", "least_change_taken_as_resolved": "57%"}, "Tauc gap": {"bar": "missed, with an error in a change of 23%, against a bar of 9% and 39% for predicting no change", "least_change_taken_as_resolved": "26%"}, "mean bond length": {"bar": "missed, with an error in a change of 2.7% among films, against a bar of 2% and 22% for predicting no change", "least_change_taken_as_resolved": "4%"}, "mean coordination number": {"bar": "missed, with an error in a change of 13% (15% among films), against a bar of 10% and 69% for predicting no change", "least_change_taken_as_resolved": "17%"}}}, "known_limit": "In the comparison with measurements, five of nine films with much La or Zr had a calculated κ of 1.6 to 1.8 times the measured one, though two of LaLuO₃ had a third too little. So a rise in κ that comes from adding either may not be real.", "atoms_in_the_cell": {"La": 11, "Nb": 5, "O": 69, "Ta": 16}, "density_g_per_cm3": 7.017, "youngs_modulus_gpa": 97.86, "mean_coordination": 6.406, "mean_bond_length_angstrom": 2.187, "formation_energy_ev_per_atom": -3.299, "bulk_modulus_gpa": 90.464, "shear_modulus_gpa": 37.076, "failures": [], "structure_from_the_learned_potential": {"cubic_cell_side_angstrom": 11.318, "positions_angstrom": {"La": [[10.989, 6.032, 1.326], [7.638, 11.211, 10.109], [3.644, 0.481, 3.739], [6.693, 0.664, 6.389], [1.923, 4.929, 4.512], [8.595, 8.097, 3.923], [3.98, 10.256, 8.572], [7.667, 5.494, 7.142], [4.044, 6.233, 7.653], [7.498, 3.617, 1.753], [10.03, 2.939, 8.741]], "Nb": [[6.518, 3.007, 9.106], [5.111, 8.786, 4.952], [11.291, 2.854, 2.146], [9.231, 0.682, 3.45], [5.307, 3.683, 5.366]], "O": [[3.728, 7.151, 4.157], [11.182, 6.424, 4.9], [9.034, 5.563, 2.942], [6.284, 10.268, 8.247], [1.752, 6.503, 2.697], [10.408, 9.026, 5.821], [7.703, 8.854, 10.008], [1.182, 3.798, 1.054], [11.302, 10.455, 0.041], [5.639, 7.261, 10.895], [6.225, 7.321, 8.078], [2.239, 0.808, 8.719], [7.604, 1.571, 8.447], [1.903, 1.734, 6.21], [1.548, 8.692, 4.758], [8.023, 4.117, 9.167], [0.129, 8.373, 2.158], [8.959, 7.499, 8.159], [6.282, 3.288, 7.026], [9.572, 10.179, 2.766], [4.234, 8.592, 6.558], [4.803, 6.033, 1.741], [2.063, 6.475, 6.383], [3.7, 3.677, 6.432], [9.825, 3.414, 1.148], [3.115, 5.228, 10.749], [10.391, 1.503, 6.844], [6.708, 2.064, 10.836], [4.312, 0.728, 6.985], [8.706, 10.401, 7.601], [10.135, 5.198, 7.915], [5.192, 3.642, 0.602], [5.481, 4.87, 9.317], [4.572, 1.114, 1.804], [0.534, 7.349, 10.591], [5.508, 5.694, 5.802], [0.305, 7.664, 7.971], [2.796, 8.354, 1.037], [4.037, 4.385, 3.929], [10.867, 0.907, 2.058], [6.261, 7.598, 3.789], [8.582, 0.041, 5.103], [0.207, 10.645, 7.944], [11.264, 4.506, 3.173], [4.991, 0.042, 10.517], [5.471, 1.985, 4.66], [1.371, 2.281, 3.66], [7.866, 1.263, 2.446], [2.932, 2.314, 11.087], [7.996, 8.002, 1.507], [6.478, 4.53, 3.714], [4.659, 2.343, 9.05], [0.174, 4.871, 10.103], [9.947, 0.557, 9.648], [9.341, 6.629, 10.669], [0.543, 2.077, 10.126], [1.971, 10.045, 10.053], [8.551, 3.881, 5.612], [11.105, 0.166, 4.827], [8.823, 6.409, 5.411], [7.108, 5.416, 0.3], [11.304, 3.861, 5.656], [3.892, 9.432, 3.47], [3.334, 7.855, 9.317], [7.091, 8.766, 5.954], [1.725, 10.399, 2.594], [2.214, 3.615, 8.605], [9.983, 2.446, 3.871], [5.475, 10.599, 4.869]], "Ta": [[5.072, 5.418, 11.145], [9.73, 4.891, 4.629], [10.5, 6.576, 9.067], [2.31, 8.28, 3.005], [0.477, 0.19, 9.702], [0.607, 7.659, 6.035], [2.129, 8.291, 10.634], [4.67, 1.706, 0.068], [3.181, 2.099, 7.701], [5.186, 5.971, 3.515], [10.223, 10.789, 6.566], [0.013, 10.248, 1.88], [7.427, 8.708, 7.865], [7.565, 7.322, 11.22], [1.793, 3.823, 10.443], [0.3, 2.004, 5.307]]}}, "structure_relaxed_by_dft": {"cubic_cell_side_angstrom": 11.235, "positions_angstrom": {"La": [[10.906, 6.137, 1.353], [7.866, 11.055, 10.127], [3.811, 0.514, 3.831], [6.682, 0.665, 6.539], [1.873, 4.832, 4.266], [8.57, 8.062, 3.969], [3.847, 10.13, 8.349], [7.575, 5.448, 7.39], [3.967, 6.076, 7.398], [7.299, 3.353, 1.466], [9.859, 2.871, 8.982]], "Nb": [[6.37, 2.98, 9.267], [5.158, 8.69, 4.848], [11.111, 2.881, 2.099], [9.11, 0.62, 3.438], [5.791, 3.699, 5.306]], "O": [[3.701, 7.049, 4.011], [10.986, 6.499, 4.605], [8.9, 5.831, 2.957], [6.181, 10.211, 8.242], [1.769, 6.418, 2.565], [10.315, 8.965, 5.791], [7.622, 8.778, 9.932], [1.12, 3.854, 1.088], [0.235, 10.546, 0.123], [5.554, 7.312, 10.806], [6.148, 7.274, 7.999], [2.251, 0.806, 8.64], [7.623, 1.592, 8.618], [1.722, 2.117, 6.28], [1.583, 8.619, 4.694], [7.891, 4.004, 9.638], [0.316, 8.385, 2.126], [8.894, 7.469, 8.156], [6.428, 3.247, 7.198], [9.635, 10.064, 2.848], [4.185, 8.48, 6.392], [4.588, 5.684, 1.646], [1.958, 6.255, 6.151], [4.073, 3.577, 6.505], [9.629, 3.277, 1.02], [3.03, 5.382, 10.666], [10.181, 1.553, 6.857], [6.567, 1.59, 10.906], [4.111, 0.691, 6.658], [8.628, 10.342, 7.624], [9.873, 5.058, 7.997], [5.39, 3.552, 11.151], [5.424, 4.922, 9.082], [4.642, 1.279, 1.858], [0.536, 7.317, 10.492], [5.657, 5.68, 5.691], [0.314, 7.444, 7.828], [2.885, 8.322, 0.992], [4.133, 4.307, 4.107], [10.746, 0.936, 2.101], [6.237, 7.463, 3.67], [8.489, 0.014, 5.123], [0.235, 10.561, 7.852], [10.94, 4.504, 3.089], [4.402, 10.995, 10.575], [5.662, 1.968, 4.686], [1.206, 2.427, 3.686], [7.775, 1.068, 2.336], [2.954, 2.439, 11.098], [7.966, 8.198, 1.525], [6.473, 4.428, 3.395], [4.652, 2.015, 8.973], [0.166, 4.868, 10.02], [9.999, 0.525, 9.625], [9.257, 6.641, 10.659], [0.616, 2.124, 10.071], [1.912, 9.783, 9.814], [7.936, 3.891, 5.33], [11.029, 0.246, 4.85], [8.76, 6.308, 5.568], [6.965, 5.522, 0.463], [10.915, 4.0, 5.589], [3.965, 9.362, 3.403], [3.362, 7.704, 9.083], [7.078, 8.677, 5.904], [1.856, 10.457, 2.676], [2.389, 3.689, 8.578], [9.743, 2.443, 3.869], [5.583, 10.498, 4.832]], "Ta": [[4.985, 5.512, 10.935], [9.404, 4.874, 4.542], [10.425, 6.502, 9.033], [2.367, 8.221, 2.926], [0.647, 0.178, 9.599], [0.563, 7.549, 5.864], [2.228, 8.083, 10.492], [4.569, 1.454, 0.014], [3.237, 2.181, 7.533], [5.145, 5.835, 3.391], [10.137, 10.729, 6.527], [0.17, 10.282, 1.951], [7.351, 8.664, 7.833], [7.515, 7.343, 0.011], [1.796, 3.81, 10.378], [0.106, 2.136, 5.341]]}}, "run_times": ["melt and quench on the learned potential PET-MAD-S 1.6 (with VASP's single points, to correct its pressure), 6 runs (101 to 102 atoms): 9,608 to 10,499 s each on 4 vCPUs (AMD EPYC).", "r²SCAN+rVV10 relaxation in VASP, 6 runs (101 to 102 atoms): 846 to 4,076 s each on 16 vCPUs (AMD EPYC, Intel Xeon).", "r²SCAN response to a field in VASP, 4 runs (101 atoms): 2,169 to 4,315 s each on 16 vCPUs (AMD EPYC, Intel Xeon).", "r²SCAN+rVV10 force constants in VASP, 4 runs (101 atoms): 965 to 2,422 s each on 16 vCPUs (AMD EPYC, Intel Xeon).", "r²SCAN+rVV10 elastic constants in VASP, 4 runs (101 to 102 atoms): 1,321 to 1,976 s each on 16 vCPUs (AMD EPYC, Intel Xeon).", "HSE06 levels in VASP, 4 runs (101 atoms): 409 to 633 s each on 16 vCPUs (AMD EPYC, Intel Xeon).", "r²SCAN optical spectrum in VASP, 4 runs (101 atoms): 718 to 1,069 s each on 16 vCPUs (AMD EPYC, Intel Xeon).", "r²SCAN response to a field in VASP (again, by damped steps, as the Born charges had missed their sum rule) (101 atoms): 3,969 s on 16 vCPUs (Intel Xeon).", "r²SCAN+rVV10 elastic constants in VASP, with no result, 2 runs: 2,164 to 3,605 s each on 16 vCPUs (AMD EPYC, Intel Xeon)."]}